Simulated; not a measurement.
{"material": "ZrO2 with La on 6.25% of the cation sites and Ta on 6.25% of the cation sites, as a (001) film at +2% biaxial strain", "series": ["Fluorite oxides with 2 La on cation sites and 2 Ta on cation sites, in a cell of 32 formula units, as a (001) film at +2% strain: the host changes", "ZrO2 with 2 X on cation sites and 2 Ta on cation sites, in a cell of 32 formula units, as a (001) film at +2% strain: the element X changes", "ZrO2 with 2 La on cation sites and 2 Ta on cation sites, in a cell of 32 formula units, as a (001) film: the strain changes"], "method": "Plane-wave PAW DFT in our DFT code, with static nuclei, in a neutral periodic cell of 32 formula units, Zr28La2Ta2O64. Structures were searched with the learned potential PET-MAD, which also proposed the steps, and relaxed on r²SCAN+rVV10's forces at the k-point (¼, ¼, ¼). Values in r²SCAN, PBEsol and LDA are each relaxed again in that functional, on its own lattice, and HSE06's are single points on the r²SCAN+rVV10 structures. Energies, gaps and charges are taken on four k-points that include Γ, after a search for lower electronic states, which also tries spin in the main method, and in the others if the gap is narrow. A gap is between the last filled and the first empty level there, a defect's included. The smooth cutoff is centred at 570 eV, or 510 eV in HSE06. The film is a bulk cell with no surfaces, whose plane is held at this strain from the same composition's stress-free polar phase (positive is tensile). It can stretch and shear out of that plane. The polar phase's long axis is a, its polar and spacer layers alternate along b, and its polar axis is c. Space groups are those of the pure oxides. The starting state was tested for a plateau by relaxing its atoms further, towards 0.001 eV/Å, and then its cell if they moved, and any fall of over 0.5 meV per formula unit was kept. The reversed states and any minimum on a route weren't tested so. The cations are in one fixed quasi-random arrangement. Coordinations are Hoppe's effective ones, with their weighted bond lengths. The dopants' and vacancies' sites aren't searched again in the reversed state, so it can differ in energy. Uniform reversal is a climbing elastic band on which the rows of anions along c are held in step, as is the ions' net shift along a and b. The atoms are otherwise free. A barrier is its top over the starting state. That top wasn't tested for a second unstable direction, so a lower way may lie beside it. The polarisation is half the charge that a reversal moves along c, by Berry phases. Those phases, and the images' and the reversed state's energies, are at (¼, ¼, ¼). The steepest slope is the field along c at which the band's own path would run downhill throughout. Nothing is relaxed in a field, so it only estimates the intrinsic coercive field. Real films switch by nuclei and moving walls, at lower fields. The free path holds no atoms, and its barrier depends on the cell's size. It was searched with PET-MAD, on which its way between the saddles rests. The other methods have only the saddle that is highest in the main one.", "known_errors": ["The checks against measurements give mean differences, for r²SCAN+rVV10 unless another method is named. Our marks were set beforehand. A value's is in brackets, and changes between compositions or stresses have to be within 50% of their size, with 80% going the right way.", "The polarisation by the tetragonal route, against spontaneous ones inferred from Y-doped HfO2 films: 12% off on 3 values (mark 20%). This met our marks.", "That polarisation, against √3 times the remanent one of (111) HfO2 films with Ce, Y or Zr: 2.1 times as large on 5 values (mark 20%); the changes are 46% off; 2 of 2 go the right way. This missed our marks. A remanent value counts only the part of a film that is polar and switches.", "The steepest slope of a uniform reversal's energy against its polarisation, on the route where it's least, against the coercive fields along c of (111) HfO2 films with Ce, Y or Zr: 7.7 times as large on 5 values (mark 50%). This missed our marks. Films switch by nuclei and moving walls.", "Barriers have no measured values. Other dopants weren't checked, nor the effects of vacancies or strain.", "VASP's r²SCAN+rVV10 differs by 4% on 22 barriers (of 74 meV per formula unit on average).", "In undoped crystals, on 24 barriers (of 106 meV per formula unit on average), the differences from the RPA are 5% for r²SCAN+rVV10, 7% for r²SCAN, 5% for PBEsol, 9% for LDA and 12% for HSE06.", "The free path is searched twice, the second time harder, and the lower sound one is kept. ", "Our DFT code warns that the Berry phases' mesh is coarse, but 2×2×4 k-points changed 15 polarisations by 0.3% at most.", "Another quasi-random arrangement of the dopants changed 48 uniform barriers by 11% on average, and 37 meV per formula unit at most."], "doubts": ["Some of these results are doubtful; see the notes after them."], "starting_state": {"r²SCAN+rVV10": {"a_b_c_A": [5.396, 5.199, 5.057], "angles_deg": [89.5, 89.8, 90.0], "volume_per_cation_site_A3": 35.47, "by_element": {"La": {"coordination": 6.9, "bond_A": 2.398, "bader_charge_e": 2.16}, "Zr": {"coordination": 6.5, "bond_A": 2.154, "bader_charge_e": 2.69}, "Ta": {"coordination": 5.9, "bond_A": 2.032, "bader_charge_e": 3.02}, "O": {"coordination": 3.2, "bond_A": 2.151, "bader_charge_e": -1.34}}, "mean_anion_shifts_from_fluorite_A": {"tetragonal_along_a": 0.382, "polar_along_c": 0.248, "antipolar_along_c": 0.25}, "mean_stress_in_the_plane_GPa": 7.2}, "gap_eV": {"r²SCAN+rVV10": 4.14}}, "uniform_reversal": {"by the tetragonal structure": {"motion": "The threefold oxygens go back through their fluorite sites, and the same layers end polar.", "barrier_meV_per_formula_unit": {"r²SCAN+rVV10": 14.4, "r²SCAN": 3.3, "PBEsol": 11.6, "LDA": 25.5}, "polarisation_uC_per_cm2": {"r²SCAN+rVV10": 42.0, "r²SCAN": 37.0, "PBEsol": 43.2, "LDA": 47.4}, "reversed_state's_energy_meV_per_formula_unit": {"r²SCAN+rVV10": -6.9, "r²SCAN": -7.7, "PBEsol": -6.5, "LDA": -6.4}, "no_field": "In r²SCAN+rVV10, r²SCAN, PBEsol and LDA the band takes another way, or is too irregular for one.", "r²SCAN+rVV10": {"band": "It began as a straight one by the undistorted tetragonal structure, since a band by way of the relaxed tetragonal minimum was higher.", "note": "A structure on the way lies below both polar states, so they're only metastable against it.", "anions'_mean_travel_against_the_cations_A": 0.494, "effective_charge_of_an_anion_over_that_travel_e": -1.88, "images": {"charge_switched_uC_per_cm2": [0.0, 5.7, 25.9, 26.5, 25.6, 31.6, 37.5, 40.7, 43.5, 42.9, 42.5, 42.1, 42.1, 42.3, 42.5, 42.8, 42.7, 43.8, 45.7, 50.2, 55.4, 60.8, 65.9, 70.2, 74.8, 79.6, 84.0], "energy_meV_per_formula_unit": [0.0, 4.0, 11.8, 13.5, 14.3, 9.3, -1.5, -15.5, -17.0, -5.6, 2.5, 5.3, 4.1, -1.9, -13.8, -28.5, -40.3, -44.5, -35.6, -18.5, -3.6, 3.3, 4.7, 5.5, 3.3, -3.0, -6.9], "largest_force_left_eV_per_A": 0.06}}, "top": {"r²SCAN+rVV10": {"a_b_c_A": [5.396, 5.199, 5.089], "angles_deg": [89.6, 92.3, 90.0], "volume_per_cation_site_A3": 35.66, "by_element": {"La": {"coordination": 7.3, "bond_A": 2.415, "bader_charge_e": 2.17}, "Zr": {"coordination": 5.9, "bond_A": 2.128, "bader_charge_e": 2.69}, "Ta": {"coordination": 5.0, "bond_A": 1.959, "bader_charge_e": 3.0}, "O": {"coordination": 2.9, "bond_A": 2.122, "bader_charge_e": -1.34}}, "mean_anion_shifts_from_fluorite_A": {"tetragonal_along_a": 0.366, "polar_along_c": 0.094, "antipolar_along_c": 0.141}, "mean_stress_in_the_plane_GPa": 4.1}, "gap_eV": {"r²SCAN+rVV10": 4.43}}}, "with the layers changing roles": {"motion": "The spacer layers turn polar as the polar ones turn into spacers. Halfway is the Pbcn structure, or the tetragonal one where the antipolar shift vanishes.", "barrier_meV_per_formula_unit": {"r²SCAN+rVV10": 17.6}, "polarisation_uC_per_cm2": {"r²SCAN+rVV10": 42.6, "r²SCAN": 38.2, "PBEsol": 43.6, "LDA": 47.8}, "reversed_state's_energy_meV_per_formula_unit": {"r²SCAN+rVV10": -4.0, "r²SCAN": -3.5, "PBEsol": -3.9, "LDA": -3.7}, "no_field": "In r²SCAN+rVV10, r²SCAN, PBEsol and LDA the band takes another way, or is too irregular for one.", "antipolar_shift_near_halfway_A": {"r²SCAN+rVV10": 0.06, "r²SCAN": 0.24, "PBEsol": 0.26, "LDA": 0.03}, "r²SCAN+rVV10": {"note": "A structure on the way lies below both polar states, so they're only metastable against it.", "anions'_mean_travel_against_the_cations_A": 0.499, "effective_charge_of_an_anion_over_that_travel_e": -1.89, "images": {"charge_switched_uC_per_cm2": [0.0, 10.4, 23.8, 38.6, 39.7, 41.7, 44.0, 45.2, 46.0, 45.5, 41.6, 51.3, 62.1, 69.1, 77.9, 85.1], "energy_meV_per_formula_unit": [0.0, 8.8, 13.5, 16.3, 16.8, 17.3, 14.9, 8.1, -5.9, -23.4, -37.8, -28.1, -20.9, 0.3, 1.7, -4.0], "largest_force_left_eV_per_A": 0.06}}, "top": {"r²SCAN+rVV10": {"a_b_c_A": [5.396, 5.199, 5.063], "angles_deg": [90.2, 90.5, 90.0], "volume_per_cation_site_A3": 35.51, "by_element": {"La": {"coordination": 7.6, "bond_A": 2.431, "bader_charge_e": 2.17}, "Zr": {"coordination": 5.9, "bond_A": 2.135, "bader_charge_e": 2.69}, "Ta": {"coordination": 4.7, "bond_A": 1.952, "bader_charge_e": 3.0}, "O": {"coordination": 2.9, "bond_A": 2.128, "bader_charge_e": -1.34}}, "mean_anion_shifts_from_fluorite_A": {"tetragonal_along_a": 0.337, "polar_along_c": 0.004, "antipolar_along_c": 0.055}, "mean_stress_in_the_plane_GPa": 5.9}, "gap_eV": {"r²SCAN+rVV10": 4.44}}}, "across the cation planes": {"motion": "The threefold oxygens go on through a plane of cations, by the Pbcm structure. That moves charge the opposite way to the other two routes.", "barrier_meV_per_formula_unit": {"r²SCAN+rVV10": 137.1, "r²SCAN": 157.9, "PBEsol": 139.7, "LDA": 126.9}, "polarisation_uC_per_cm2": {"r²SCAN+rVV10": 72.0, "r²SCAN": 76.4, "PBEsol": 71.4, "LDA": 69.1}, "steepest_slope_as_a_field_there_and_back_MV_per_cm": {"r²SCAN+rVV10": [13.4, 13.5], "r²SCAN": [14.6, 14.5], "PBEsol": [14.0, 14.2], "LDA": [13.4, 13.7]}, "reversed_state's_energy_meV_per_formula_unit": {"r²SCAN+rVV10": -0.9, "r²SCAN": -1.3, "PBEsol": -1.2, "LDA": -1.1}, "r²SCAN+rVV10": {"anions'_mean_travel_against_the_cations_A": 0.768, "effective_charge_of_an_anion_over_that_travel_e": -2.07, "images": {"charge_switched_uC_per_cm2": [0.0, 9.0, 20.4, 35.1, 52.4, 71.4, 91.2, 109.0, 123.9, 135.2, 144.0], "energy_meV_per_formula_unit": [0.0, 8.1, 35.4, 79.0, 120.4, 136.9, 119.7, 77.9, 33.6, 6.8, -0.9], "largest_force_left_eV_per_A": 0.04}}, "top": {"r²SCAN+rVV10": {"a_b_c_A": [5.396, 5.199, 4.898], "angles_deg": [90.6, 89.8, 90.0], "volume_per_cation_site_A3": 34.35, "by_element": {"La": {"coordination": 7.1, "bond_A": 2.422, "bader_charge_e": 2.15}, "Zr": {"coordination": 6.4, "bond_A": 2.165, "bader_charge_e": 2.68}, "Ta": {"coordination": 5.8, "bond_A": 2.017, "bader_charge_e": 3.01}, "O": {"coordination": 3.1, "bond_A": 2.15, "bader_charge_e": -1.33}}, "mean_anion_shifts_from_fluorite_A": {"tetragonal_along_a": 0.367, "polar_along_c": 0.609, "antipolar_along_c": 0.61}, "mean_stress_in_the_plane_GPa": 9.6}, "gap_eV": {"r²SCAN+rVV10": 3.85}}}}, "easiest_uniform_route": {"r²SCAN+rVV10": "by the tetragonal structure"}, "lowest_free_path_found": {"search": "PET-MAD relaxed 14 paths, towards 3 reversed states. The one that was kept, by its r²SCAN+rVV10 top, began as the route by the tetragonal structure, taken as a moving front. It has 2 high summits in PET-MAD, of which r²SCAN+rVV10 refined 1.", "barrier_meV_per_formula_unit": {"r²SCAN+rVV10": 7.9, "r²SCAN": 0.2, "PBEsol": 7.8, "LDA": 18.3}, "note": "Its rows of oxygen are in step at its top, as at a saddle of uniform reversal, though a single atom can lead the motion there. That top is lower than the bands above found.", "PET-MAD": {"deepest_well_on_the_way_under_both_polar_states_meV_per_formula_unit": 48}, "r²SCAN+rVV10": {"barrier_eV_per_cell": 0.25, "rows_of_oxygen_at_the_top": {"under a fifth of the way": 5, "on their way": 3, "over four fifths of the way": 0}}, "top": {"r²SCAN+rVV10": {"a_b_c_A": [5.396, 5.199, 5.109], "angles_deg": [89.3, 92.9, 90.0], "volume_per_cation_site_A3": 35.78, "by_element": {"La": {"coordination": 7.1, "bond_A": 2.406, "bader_charge_e": 2.17}, "Zr": {"coordination": 6.1, "bond_A": 2.131, "bader_charge_e": 2.69}, "Ta": {"coordination": 5.3, "bond_A": 1.971, "bader_charge_e": 3.01}, "O": {"coordination": 3.0, "bond_A": 2.125, "bader_charge_e": -1.34}}, "mean_anion_shifts_from_fluorite_A": {"tetragonal_along_a": 0.389, "polar_along_c": 0.142, "antipolar_along_c": 0.198}, "mean_stress_in_the_plane_GPa": 3.7}, "gap_eV": {"r²SCAN+rVV10": 4.34}}}, "changes": {"from": "ZrO2 with La on 6.25% of the cation sites and Ta on 6.25% of the cation sites, as a (001) film at 0% biaxial strain", "the barrier to uniform reversal with the layers changing roles, in meV per formula unit": {"r²SCAN+rVV10": -10.2, "methods_agree_on_the_sign": "yes among these, but there is no value in r²SCAN, PBEsol and LDA", "note": "The other case's record lists a doubt on this."}, "the barrier to uniform reversal across the cation planes, in meV per formula unit": {"r²SCAN+rVV10": 13.5, "r²SCAN": 21.3, "PBEsol": 11.7, "LDA": 2.0, "methods_agree_on_the_sign": "too close to tell"}, "the barrier on the lowest free path found, in meV per formula unit": {"r²SCAN+rVV10": -12.4, "r²SCAN": -17.5, "PBEsol": -11.4, "LDA": 0.3, "methods_agree_on_the_sign": "too close to tell", "note": "The two paths differ in kind, as only one has its rows in step at its top."}, "the polarisation that reverses by the tetragonal structure, in μC/cm²": {"r²SCAN+rVV10": -8.9, "r²SCAN": -11.5, "PBEsol": -8.2, "LDA": -5.9, "methods_agree_on_the_sign": "yes"}, "the polarisation that reverses across the cation planes, in μC/cm²": {"r²SCAN+rVV10": 4.3, "r²SCAN": 6.9, "PBEsol": 3.6, "LDA": 1.4, "methods_agree_on_the_sign": "yes"}}, "r²SCAN+rVV10_structure_at_the_top_by_the_tetragonal_structure": {"cell_A": [[10.793, 0.0, 0.0], [0.0, 10.398, 0.0], [-0.416, 0.078, 10.17]], "fractional_positions": {"La": "0.0066 0.0035 0.0127; 0.5067 0.4929 0.5109", "Zr": "0.0107 0.0081 0.5096; 0.9876 0.2559 0.2672; 0.9956 0.2545 0.7616; 0.0062 0.5122 0.0050; 0.0089 0.5048 0.5100; 0.9886 0.7518 0.2689; 0.9881 0.7493 0.7565; 0.2385 0.9934 0.2641; 0.2410 0.9984 0.7620; 0.2602 0.2436 0.0045; 0.2671 0.2304 0.5023; 0.2403 0.4997 0.7645; 0.2627 0.7513 0.0224; 0.2600 0.7363 0.5029; 0.5123 0.0187 0.0074; 0.5121 0.0003 0.5047; 0.5061 0.2534 0.2578; 0.4823 0.2523 0.7657; 0.5083 0.5215 0.0056; 0.5091 0.7626 0.2597; 0.7424 0.0070 0.2596; 0.7489 0.9906 0.7652; 0.7614 0.2497 0.0048; 0.7616 0.2364 0.5159; 0.7379 0.5012 0.2590; 0.7491 0.4892 0.7623; 0.7632 0.7496 0.0045; 0.7590 0.7342 0.5046", "Ta": "0.2281 0.4891 0.2610; 0.4733 0.7580 0.7643", "O": "0.1638 0.1348 0.1395; 0.1036 0.1292 0.3803; 0.1593 0.1227 0.6259; 0.1190 0.1468 0.8762; 0.0730 0.3971 0.1635; 0.1619 0.3811 0.3993; 0.0873 0.3902 0.6569; 0.1605 0.3948 0.9102; 0.1671 0.6128 0.1298; 0.1009 0.6252 0.3797; 0.1540 0.6287 0.6305; 0.0963 0.6342 0.8821; 0.1072 0.8612 0.1664; 0.1627 0.8854 0.4180; 0.0734 0.8972 0.6681; 0.1716 0.8833 0.9052; 0.4105 0.1456 0.1226; 0.3556 0.0882 0.3900; 0.4098 0.1214 0.6300; 0.3566 0.1193 0.8816; 0.3208 0.3816 0.1567; 0.4045 0.3273 0.3995; 0.3340 0.3639 0.6528; 0.4080 0.3724 0.9067; 0.4182 0.6484 0.1255; 0.3353 0.5988 0.3715; 0.3975 0.6341 0.6454; 0.3462 0.6273 0.8864; 0.3477 0.8838 0.1506; 0.4171 0.8397 0.4138; 0.3246 0.8592 0.6577; 0.4154 0.8698 0.8994; 0.6520 0.1412 0.1323; 0.6027 0.1223 0.3777; 0.6627 0.0992 0.6201; 0.6036 0.1455 0.8839; 0.5695 0.4106 0.1654; 0.6676 0.3684 0.3950; 0.6047 0.3579 0.6712; 0.6638 0.4089 0.9240; 0.6604 0.6351 0.1252; 0.6150 0.6372 0.3746; 0.6677 0.6153 0.6337; 0.5894 0.6569 0.8765; 0.5900 0.9026 0.1562; 0.6615 0.8844 0.4032; 0.5705 0.8702 0.6644; 0.6639 0.9046 0.9172; 0.8902 0.1385 0.1409; 0.8538 0.1146 0.3885; 0.9122 0.1251 0.6318; 0.8490 0.1291 0.8729; 0.8286 0.3717 0.1559; 0.9154 0.3573 0.4147; 0.8417 0.3603 0.6556; 0.9114 0.3654 0.9055; 0.9109 0.6337 0.1279; 0.8564 0.6123 0.3815; 0.9078 0.6187 0.6301; 0.8481 0.6146 0.8851; 0.8401 0.8702 0.1566; 0.9137 0.8585 0.4128; 0.8239 0.8556 0.6519; 0.8955 0.8554 0.8899"}}, "notes_on_the_results": {"doubts": ["In r²SCAN+rVV10 the band by the tetragonal structure passes through a structure 38 meV per formula unit below both polar states. The barrier that is given counts from the start, and the climb out of that structure is larger.", "The free path reaches the same state as the route by the tetragonal structure over a lower top whose rows are also in step, so that band's barrier may be only an upper bound. The rest of the free path needn't be uniform, though.", "In r²SCAN+rVV10 the band by the tetragonal structure turns sharply at its highest image, which thus wasn't climbing when the band ended. So that barrier is only that image's height, and may be no saddle's.", "In r²SCAN+rVV10 the band with the layers changing roles passes through a structure 34 meV per formula unit below both polar states. The barrier that is given counts from the start, and the climb out of that structure is larger.", "In r²SCAN the band with the layers changing roles settled on another way than in r²SCAN+rVV10, so its top (3.1 meV per formula unit) isn't counted as this route's barrier.", "In PBEsol the band with the layers changing roles settled on another way than in r²SCAN+rVV10, so its top (11.5 meV per formula unit) isn't counted as this route's barrier.", "In LDA the band with the layers changing roles falls into another phase, and has its top between two forms of that, so its top (22.4 meV per formula unit) isn't counted as this route's barrier.", "In r²SCAN+rVV10 the band with the layers changing roles turns sharply at its highest image, which thus wasn't climbing when the band ended. So that barrier is only that image's height, and may be no saddle's.", "In PET-MAD the free path passes through a structure 48 meV per formula unit below both polar states. The barrier that is given counts from the start, and the climb out of that structure is larger.", "The structure found as the free path's top lies no higher than an end of its path in HSE06 (-6.7 meV per formula unit), so it's no top there, and isn't given as a barrier."]}, "run_times": ["tighter r²SCAN+rVV10 relaxations of the phases in our DFT code, 6 runs (96 atoms): 58 to 202 s each on 8 vCPUs (AMD EPYC 9755, Intel Xeon).", "one route's r²SCAN+rVV10 relaxations and elastic bands in our DFT code, with starts and steps from PET-MAD, 4 runs (96 atoms): 777 to 5,000 s each on 8 vCPUs (AMD EPYC 9755).", "a search for paths with PET-MAD, and its r²SCAN+rVV10 saddles in our DFT code, 2 runs (96 atoms): 1,201 to 1,662 s each on 16 vCPUs (Intel Xeon 6975P-C, Intel Xeon Platinum 8488C).", "r²SCAN+rVV10 single points in our DFT code, with a search for lower electronic states and Bader charges (96 atoms): 1,980 s on 8 vCPUs (Intel Xeon).", "the phases, bands and saddle relaxed again in r²SCAN, in our DFT code, with steps from PET-MAD (96 atoms): 6,295 s on 8 vCPUs (Intel Xeon).", "tighter r²SCAN relaxations of the phases in our DFT code (96 atoms): 316 s on 8 vCPUs (AMD EPYC 9755).", "r²SCAN single points in our DFT code, with a search for lower electronic states (96 atoms): 908 s on 8 vCPUs (AMD EPYC 9755).", "the phases, bands and saddle relaxed again in PBEsol, in our DFT code, with steps from PET-MAD (96 atoms): 2,742 s on 8 vCPUs (AMD EPYC).", "tighter PBEsol relaxations of the phases in our DFT code (96 atoms): 251 s on 8 vCPUs (AMD EPYC 9755).", "PBEsol single points in our DFT code, with a search for lower electronic states (96 atoms): 206 s on 8 vCPUs (AMD EPYC 9755).", "the phases, bands and saddle relaxed again in LDA, in our DFT code, with steps from PET-MAD (96 atoms): 5,558 s on 8 vCPUs (Intel Xeon).", "tighter LDA relaxations of the phases in our DFT code (96 atoms): 226 s on 8 vCPUs (AMD EPYC 9755).", "LDA single points in our DFT code, with a search for lower electronic states (96 atoms): 277 s on 8 vCPUs (AMD EPYC 9755).", "HSE06 single points in our DFT code, with a search for lower electronic states, 2 runs (96 atoms): 71 to 74 s each on one H100.", "r²SCAN+rVV10 single points in our DFT code, with a search for lower electronic states and Berry phases (96 atoms): 3,303 s on 8 vCPUs (Intel Xeon).", "r²SCAN single points in our DFT code, with a search for lower electronic states and Berry phases (96 atoms): 4,543 s on 8 vCPUs (AMD EPYC 9755).", "PBEsol single points in our DFT code, with a search for lower electronic states and Berry phases (96 atoms): 1,203 s on 8 vCPUs (AMD EPYC 9755).", "LDA single points in our DFT code, with a search for lower electronic states and Berry phases (96 atoms): 1,051 s on 8 vCPUs (AMD EPYC 9755)."]}